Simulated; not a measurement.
{"material": "perovskite CaTiO₃ with 7 Zr for Ti in 8 formula units, with its cations in a quasi-random order, stress-free", "wanted": "its permittivity, soft modes and gap, as a capacitor's dielectric", "series": ["perovskite ATiO₃ with 7 Zr for Ti in 8 formula units, with its cations in a quasi-random order, stress-free: A changes", "perovskite CaTiO₃ with n times 1 Zr for Ti, with its cations in a quasi-random order, stress-free: the share changes", "perovskite CaTiO₃ with 7 M for Ti in 8 formula units, with its cations in a quasi-random order, stress-free: M changes"], "method": "Plane-wave PAW DFT in VASP 6.6.1 (a patched build, r10), at 0 K and without spin, in a neutral periodic cell, Ca₈TiZr₇O₂₄. It has a cutoff of 600 eV, mostly the GW potentials, a correction for Pulay stress, and 8 k-points, moved a quarter of a step off Γ. Its cations' order is the one in that cell whose pair correlations are nearest to a random alloy's. The learned potential PET-MAD searched for distortions from 34 shaken starts, and PBEsol relaxed its lowest minimum. Each functional relaxed the atoms and the lattice itself, and went on downhill wherever a vibration at Γ was unstable, alone or with a strain, whose stiffness was taken from the learned potential. So only distortions with this cell's period were tried. Force constants are by central differences: along all 117 directions in PBEsol, and along the soft and polar ones (19 in r²SCAN+rVV10 and 20 in the LDA) in the others, with PBEsol's between the rest. Optical permittivities and Born charges are by perturbation theory, which VASP doesn't have for meta-GGAs. So each permittivity that is labelled r²SCAN+rVV10 has that functional's structure and forces, but PBEsol's optical part and Born charges on that structure. For fields of 1 MV/cm, the atoms are relaxed at fixed strain under the field's forces on their zero-field Born charges, with the symmetry that the field leaves. Gaps are on a finer mesh through Γ. A hybrid's is for the r²SCAN+rVV10 structure, as PBEsol's gap there plus the hybrid's change from it on a coarse mesh. The dielectric-dependent hybrid is PBE0 with its share of exact exchange set to 1 over PBEsol's mean optical permittivity there.", "definitions": "Permittivities are relative and at fixed strain, for one domain with classical ions at 0 K, and have no part from moving walls, hopping defects or carriers. a, b and c are the conventional axes of the ideal perovskite structure, as this cell deforms them. Where it shears them, values along a, b and c are along the three perpendicular directions that lie nearest to them. A mean is a third of the trace. A numerical range is for every force constant being 0.1 eV/Å² stiffer or softer, and a permittivity is given as over a value where a direction that carries a dipole is too flat to resolve. The permittivity between two fields is the change in electric displacement over the change in field, each applied to the relaxed cell. An axis's soft mode is the lowest transverse vibration that gives at least a tenth of the ions' permittivity along it, or else the one that gives most. Where several give about a tenth, a slight change in the forces can change which that is. A negative frequency is an imaginary one. A polar distortion is one that allows a polarisation which the ions on their ideal sites wouldn't, and may be only a dopant's off-centring. Shifts are from the nearest ideal sites, less the anions' mean shift. Their polarisation has no part from the electrons, and includes that of the atoms that move around a dopant or vacancy, which isn't ferroelectricity. Space groups hold within 0.012 Å, and coordinations are Hoppe's effective ones. A cell's framework is the bonds of the cations on Ti's sites, up to 1.3 times each one's mean length. The cell counts as its phase while it keeps most of the ideal framework's bonds, gains few others, and keeps roughly its shape, so it may be tilted, distorted, or rebuilt around a dopant.", "known_errors": ["Against measurements, where the first method is judged by marks that were set beforehand. In these checks alone, a cell with any polar distortion counts as having a 1/ε of 0, since none of the measured crystals is ferroelectric.", "1/ε of zirconates, hafnates, scandates and like perovskites at room temperature, in r²SCAN+rVV10, PBEsol and the LDA: 22 values are off by a mean 10%, 13% and 11%, or with signs −2.5%, −8% and −2.3% (mark 20%). That passes.", "1/ε between undoped oxides or their axes, in r²SCAN+rVV10, PBEsol and the LDA: 20 changes are off by 23%, 24% and 26% of their mean size (mark 50%); the sign is right in 20, 20 and 20 of 20 (mark 80%). That passes. Scored again afterwards, with each polar cell's own permittivity: 20 changes are off by 24%, 26% and 26% of their mean size; the sign is right in 20, 19 and 20 of 20.", "1/ε with doping or alloying, in rutile, perovskites and MgO, where Al in rutile has only a sign, in r²SCAN+rVV10, PBEsol and the LDA: 7 changes are off by 132%, 122% and 136% of their mean size (mark 50%); the sign is right in 8, 5 and 7 of 10 (mark 80%). That misses. Scored again afterwards, with each polar cell's own permittivity: 7 changes are off by 62%, 72% and 63% of their mean size; the sign is right in 8, 6 and 7 of 10.", "The permittivity in a field has no check against measurements for such oxides.", "Undoped oxides' soft modes at room temperature, in r²SCAN+rVV10, PBEsol and the LDA: 11 values are off by a mean 17%, 27% and 15%, or with signs −14%, −27% and −9% (mark 15%). That misses.", "Undoped oxides' lattice constants at room temperature, in r²SCAN+rVV10, PBEsol and the LDA: 12 values are off by a mean 0.2%, 0.3% and 1.2%, or with signs −0.2%, −0.3% and −1.2% (mark 0.5%). That passes.", "Undoped oxides' optical permittivity, which for the first method is PBEsol's on its structure, in r²SCAN+rVV10, PBEsol and the LDA: 7 values are off by a mean 15%, 16% and 15%, or with signs 15%, 16% and 15% (mark 10%). That misses.", "Undoped oxides' gaps, mostly optical ones, in HSE06, the dielectric-dependent hybrid, r²SCAN+rVV10, PBEsol and the LDA: 18 values are off by a mean 8%, 6%, 29%, 42% and 40%, or with signs −2.6%, 3.0%, −29%, −42% and −40% (mark 10%); 11 changes are off by 38%, 20%, 38%, 48% and 43% of their mean size (mark 50%); the sign is right in 10, 11, 10, 9 and 10 of 11 (mark 80%). That passes.", "Undoped CaTiO₃'s permittivity in r²SCAN+rVV10 is about 290 to 590 along its axes, against a measured 170 at room temperature (quoted by Železný and others).", "A ferroelectric cell's permittivity is that of one frozen domain. So a dopant or strain that makes it more polar can lower it here, and yet raise it at room temperature, by bringing the Curie point nearer. No such permittivity has a check against measurements.", "A finer k-mesh moved a soft mode's force constant by up to 0.1 eV/Å² in rutile, anatase and SrTiO₃, which is about 3% of a permittivity of 100, and 30% of one of 1,000. Equivalent axes can differ by as much. Four cases were repeated whole on finer meshes, which moved their gaps by under 1%.", "In the first 63 repeats in Quantum ESPRESSO, with other potentials, PBEsol's 1/ε differed by a median 3%. Soft crystals differed more: KTaO₃'s permittivity was about 330 here and 2,500 there, and BaO's 109 and 75.", "A doped cell is one arrangement, and not an average over them. So the arrangement, and the cell's shape, can decide the sign of a change, and of a trend with the share.", "The learned potential slightly favours polar forms. Of the first 135 cells that were searched again from another seed, two ended lower, by 1 and 4 meV per formula unit. "], "doubts": ["Some of these results are doubtful; see the notes after them."], "static_permittivity_along_a_b_c": {"r²SCAN+rVV10": [47.1, 47.3, 78.4], "PBEsol": [53.8, 54.5, 107], "LDA": [41.5, 41.6, 75.6]}, "mean_static_permittivity": {"r²SCAN+rVV10": 57.6, "PBEsol": 71.9, "LDA": 52.9}, "principal_static_permittivities": {"r²SCAN+rVV10": [45.8, 48.0, 79.0], "PBEsol": [51.5, 55.9, 108], "LDA": [39.9, 42.5, 76.3]}, "optical_permittivity_along_a_b_c": {"PBEsol on the r²SCAN+rVV10 structure": [4.87, 4.89, 4.8], "PBEsol": [4.87, 4.89, 4.8], "LDA": [4.87, 4.9, 4.8]}, "along c (the most polarisable axis in PBEsol)": {"static_permittivity's_numerical_range": {"r²SCAN+rVV10": [70.6, 89.5], "PBEsol": [90.7, 139], "LDA": [67.0, 89.5]}, "permittivity_between_fields_of_±1_MV_per_cm": {"r²SCAN+rVV10": 71.2, "PBEsol": 86.0, "LDA": 68.6}, "polarisation_gained_in_each_field_uC_per_cm2": {"r²SCAN+rVV10": [6.21, 6.21], "PBEsol": [7.53, 7.53], "LDA": [5.99, 5.99]}, "energy_stored_in_each_field_J_per_cm3": {"r²SCAN+rVV10": [2.96, 2.96], "PBEsol": [3.44, 3.44], "LDA": [2.87, 2.87]}}, "soft_mode_along_a_b_c_per_cm": {"r²SCAN+rVV10": [104, 104, 64], "PBEsol": [96, 93, 50], "LDA": [112, 114, 84]}, "its_share_of_the_ions'_permittivity": {"r²SCAN+rVV10": [0.19, 0.22, 0.13], "PBEsol": [0.23, 0.11, 0.27], "LDA": [0.13, 0.15, 0.55]}, "the_cell's_lowest_and_highest_optical_vibration_per_cm": {"PBEsol": [50, 769]}, "gap_eV": {"r²SCAN+rVV10": 3.72, "PBEsol": 3.28, "LDA": 3.3, "HSE06": 4.93, "dielectric-dependent hybrid": 5.26}, "dielectric-dependent_hybrid's_share_of_exact_exchange": 0.206, "space_group": {"r²SCAN+rVV10": "P-1", "PBEsol": "P-1", "LDA": "P-1"}, "a_b_c_A": {"r²SCAN+rVV10": [3.98, 3.981, 3.971], "PBEsol": [3.972, 3.973, 3.964], "LDA": [3.936, 3.937, 3.925]}, "angles_deg": {"r²SCAN+rVV10": [90.1, 89.8, 91.9], "PBEsol": [90.1, 89.8, 91.9], "LDA": [90.1, 89.8, 92.1]}, "volume_per_formula_unit_A3": {"r²SCAN+rVV10": 62.9, "PBEsol": 62.51, "LDA": 60.79}, "mean_polar_shift_of_Ti_along_a_b_c_A": {"r²SCAN+rVV10": [0.0, 0.0, 0.0], "PBEsol": [0.0, 0.0, 0.0], "LDA": [0.0, 0.0, 0.0]}, "mean_angle_at_the_anions_that_join_octahedra_deg": {"r²SCAN+rVV10": 145.9, "PBEsol": 145.8, "LDA": 144.9}, "what_explains_them_in_r²SCAN+rVV10": {"by_element": {"Ca": {"mean_bond_A": 2.44, "shortest_bond_A": 2.299, "coordination": 6.4, "largest_shift_A": 0.35, "mean_PBEsol_born_charge_along_a_b_c_e": [2.43, 2.46, 2.35]}, "Zr": {"mean_bond_A": 2.093, "shortest_bond_A": 2.075, "coordination": 6.0, "largest_shift_A": 0.0, "mean_PBEsol_born_charge_along_a_b_c_e": [5.93, 5.93, 5.83]}, "Ti": {"mean_bond_A": 1.992, "shortest_bond_A": 1.987, "coordination": 6.0, "largest_shift_A": 0.0, "mean_PBEsol_born_charge_along_a_b_c_e": [6.11, 6.31, 6.18]}, "O": {"largest_shift_A": 0.69, "mean_PBEsol_born_charge_along_a_b_c_e": [-2.8, -2.81, -2.74]}}, "framework's_bonds": {"ideal": 48, "lost": 0, "new": 0}, "valence_edge": {"over_the_mean_potential_at_the_oxygen_cores_eV": 121.49, "elements'_shares": {"O": 0.96}}, "conduction_edge": {"over_the_mean_potential_at_the_oxygen_cores_eV": 125.21, "elements'_shares": {"Ti": 0.72, "Zr": 0.17, "O": 0.09}}}, "changes": {"from": "perovskite CaTiO₃, stress-free", "1000 over the mean static permittivity": {"r²SCAN+rVV10": 15.4, "PBEsol": 13.7, "LDA": 13.7, "methods_agree_on_the_sign": "yes", "note": "In PBEsol this change is only an estimate, since a direction in the cell that it's compared with is too flat to resolve. With a force constant of 0.02 eV/Å² there, 1000 over that cell's permittivity is 0.2, but it could be from 0 to 0.9."}, "the permittivity between fields of ±1 MV/cm along the most polarisable axis": {"r²SCAN+rVV10": -119.8, "PBEsol": -122.0, "LDA": -80.4, "methods_agree_on_the_sign": "yes"}, "the gap, in eV": {"r²SCAN+rVV10": 0.88, "PBEsol": 0.85, "LDA": 0.88, "HSE06": 0.96, "dielectric-dependent hybrid": 1.4, "methods_agree_on_the_sign": "yes"}}, "second_code": {"method": "PBEsol in Quantum ESPRESSO 7.5, with PseudoDojo's norm-conserving potentials at 100 Ry, on VASP's PBEsol structure and k-points. It has its own optical permittivity, Born charges and forces, with the ions free only along VASP's responses to fields. A negative inverse means that this structure is unstable there.", "1000_over_each_principal_static_permittivity": {"VASP": [9.2, 17.9, 19.4], "Quantum ESPRESSO": [8.7, 17.5, 19.0]}, "mean_optical_permittivity": {"VASP": 4.85, "Quantum ESPRESSO": 4.83}, "its_pressure_less_VASP's_GPa": -0.3}, "r²SCAN+rVV10_structure": {"cell_A": [[7.959, -0.134, 0.014], [-0.134, 7.961, -0.009], [0.014, -0.009, 7.943]], "fractional_positions": {"Ca": "0.0234 0.9645 0.9938; 0.9826 0.0309 0.5020; 0.0365 0.4867 0.9943; 0.9724 0.5234 0.5035; 0.5276 0.9766 0.9965; 0.4635 0.0133 0.5057; 0.5174 0.4691 0.9980; 0.4766 0.5355 0.5062", "Zr": "0.2500 0.2500 0.2500; 0.2500 0.2500 0.7500; 0.2500 0.7500 0.2500; 0.7500 0.2500 0.2500; 0.7500 0.2500 0.7500; 0.7500 0.7500 0.2500; 0.7500 0.7500 0.7500", "Ti": "0.2500 0.7500 0.7500", "O": "0.1737 0.2192 0.9994; 0.0017 0.3027 0.3120; 0.1964 0.9980 0.3040; 0.3263 0.2808 0.5006; 0.0020 0.2987 0.6898; 0.2040 0.9905 0.7008; 0.2799 0.8120 0.9911; 0.9992 0.6943 0.1951; 0.3036 0.5020 0.1960; 0.2201 0.6880 0.5089; 0.0077 0.7036 0.7977; 0.2960 0.5095 0.7992; 0.7856 0.3296 0.9994; 0.4983 0.1973 0.1880; 0.8055 0.0011 0.1901; 0.7144 0.1704 0.5006; 0.4980 0.2013 0.8102; 0.8004 0.0008 0.8082; 0.6777 0.7147 0.9995; 0.5008 0.8057 0.3049; 0.6945 0.4989 0.3099; 0.8223 0.7853 0.5005; 0.4923 0.7964 0.7023; 0.6996 0.4992 0.6918"}}, "notes_on_the_results": {"doubts": ["In PBEsol a vibration that carries a dipole is so soft that the static permittivity along c (the most polarisable axis in PBEsol) is uncertain by more than 20%."]}, "run_times": ["a search with the learned potential PET-MAD, 3 runs (20 to 40 atoms): 64 to 291 s each on 16 vCPUs (AMD EPYC).", "PBEsol permittivity and Born charges by perturbation theory in Quantum ESPRESSO (40 atoms): 2,452 s on 32 vCPUs (AMD EPYC).", "PBEsol forces on displaced atoms in Quantum ESPRESSO, 3 runs (40 atoms): 587 to 1,242 s each on 32 vCPUs (AMD EPYC)."]}